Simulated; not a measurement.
{"formula": "Li3Cr3GeO8", "space_group": "R-3m", "property": "relaxed structure and formation energy", "method": {"name": "r²SCAN+U (U = 1 eV on Cr)", "program": "dft", "known_error": "On oxides and halides with a U in our tests, it missed measured formation enthalpies by 0.03 eV per atom and volumes by 1% on average. Its competing phases and elements may have used any of our builds. Put on one zero, their energies agreed within 0.13 meV per atom in nine of ten, but about one magnetic run in fifty ended in another state."}, "notes": ["A learned potential took the relaxation's first steps, and DFT finished it. No distortion of lower symmetry was looked for, except any that an order of spins or orbitals brings, so the crystal may be unstable against one.", "The hull is built from a list of measured and predicted phases of these elements, in the same method. Most of those were relaxed by a learned potential and then loosely by DFT, which in a few left the potential's cell as it was.", "The energies of the metals with a U, and of O₂, F₂ and Cl₂, each have a shift that is fitted to measured formation enthalpies.", "A label such as O1 counts that element's sites, in the structure's order.", "The formation energy is relative to bcc Li, Cr's fitted energy, diamond Ge and O₂'s fitted energy.", "Our list of phases has no other structure of this formula, so none was compared.", "Its gap is called direct or indirect in the zone of the magnetic cell, which is twice as large as the crystal's primitive cell and folds its bands.", "In our tests on oxides, the gap in r²SCAN with a U missed measured ones by 0.5 eV on average, and was about as often too wide as too narrow.", "r²SCAN+U can choose the wrong magnetic order, or give one to a crystal that really has none."], "caution": "Some of these results are doubtful; see the notes after them.", "values": {"formation_energy_eV_per_atom": -2.308, "energy_above_hull_meV_per_atom": 22, "band_gap_eV": 3.49, "gap_is_direct": true, "least_direct_gap_eV": 3.49, "density_g_per_cm3": 4.45, "volume_Å3_per_atom": 9.38, "magnetic_order": "antiferromagnetic", "kind_of_order_is_decided_in_this_method": false, "net_moment_μB_per_formula_unit": 0.0, "dimensions_of_bonding": 3, "is_polar": false, "nearest_neighbours_Å": {"Ge–O": 1.9, "Cr–O": 1.99, "Li–O": 2.14}, "neighbours": {"Li": "6 O at 2.14 Å [LiO₆ octahedron, angles 80 to 100°]", "Cr": "6 O (2 at 1.99 and 4 at 2.01 Å) [CrO₆ octahedron, angles 81 to 99°]", "Ge": "6 O at 1.90 Å [GeO₆ octahedron, angles 87 to 93°]", "O1": "3 Cr at 1.99 Å and 3 Li at 2.14 Å", "O2": "1 Ge at 1.90 Å, 2 Cr at 2.01 Å and 2 Li at 2.14 Å"}, "shortest_distances_of_other_pairs_Å": {"Li–Li": 2.9, "Cr–Cr": 2.9, "Cr–Ge": 2.9, "Li–Cr": 2.94, "Li–Ge": 2.94}, "lowest_mixture_of_other_formulas": [{"formula": "LiCrO2", "space_group": "R-3m", "share_of_atoms": 0.533, "formation_energy_eV_per_atom": -2.41, "structure_is_from": "the Materials Project"}, {"formula": "LiCrGeO4", "space_group": "Imma", "share_of_atoms": 0.467, "formation_energy_eV_per_atom": -2.239, "structure_is_from": "Alexandria"}], "energy_above_that_mixture_meV_per_atom": 22}, "structure": {"cell": {"a": 5.802, "c": 14.484}, "sites": [["Li", "9d", 0.5, 0, 0.5], ["Cr", "9e", 0.5, 0, 0], ["Ge", "3a", 0, 0, 0], ["O", "6c", 0, 0, 0.2587], ["O", "18h", 0.1581, 0.8419, 0.0714]], "relaxed_in": "r²SCAN+U (U = 1 eV on Cr)", "before_relaxation": {"source": "a calculated one from the Alexandria database", "space_group": "R-3m", "cell": {"a": 5.92, "c": 14.695}, "sites": [["Li", "9d", 0.5, 0, 0.5], ["Cr", "9e", 0.5, 0, 0], ["Ge", "3a", 0, 0, 0], ["O", "6c", 0, 0, 0.2597], ["O", "18h", 0.1578, 0.8422, 0.0713]]}}, "notes_on_the_results": {"notes": ["Through its 6 O, Li shares edges with 4 Li, 4 Cr and 2 Ge, and corners with 6 Cr. Through its 6 O, Cr shares edges with 4 Li, 4 Cr and 2 Ge, and corners with 6 Li. Through its 6 O, Ge shares edges with 6 Li and 6 Cr.", "The magnetic order is undecided, since the lowest states are too close to rank with confidence.", "In rougher runs, whose k-points may differ, another magnetic order lies only 0.8 meV per Cr above the one that is given, and has a gap in r²SCAN+U that is about 0.3 eV narrower.", "A non-collinear magnetic order, of which none was calculated, is likely to be lower.", "In its magnetic order, a distortion shifts atoms by up to 0.02 Å, which is averaged out in the structure that is given.", "Occupations of the d shells' natural orbitals, out of 1 for each spin, with U = 1 eV on Cr: Cr, majority 0.99 × 2, 0.98, 0.31 × 2 and minority 0.24 × 2, 0.10, 0.09, 0.07."]}, "run_times": {"relaxation_and_ground_state": ["The learned potential PET-OMat, first guess at the structure, which DFT may not use (15 atoms): 10 s on 4 vCPUs (AMD EPYC).", "r²SCAN+U single point, 6 runs: from 6 s (15 atoms, 4×4×4 k-mesh, light settings) to 38 s (15 atoms, 320 k-points, spin-polarised) on 4 vCPUs (Intel Xeon), summing to 1.8 min.", "r²SCAN+U single point, 6 runs (30 atoms, spin-polarised): from 9 s (32 k-points, light settings) to 29 s (150 k-points) on 16 vCPUs (Intel Xeon), summing to 80 s.", "r²SCAN+U relaxation (15 atoms, 4×4×4 k-mesh, spin-polarised, 6 steps): 31 s on 4 vCPUs (Intel Xeon).", "r²SCAN+U relaxation, 2 runs (spin-polarised): 16 s (15 atoms, 4×4×4 k-mesh, 6 steps) and 34 s (30 atoms, 36 k-points, 5 steps) on 16 vCPUs (Intel Xeon).", "r²SCAN+U single point with band energies, 2 runs (30 atoms, 150 k-points, spin-polarised): 21 s (bands at 41 k-points) and 1.9 min (bands at 98 k-points) on 16 vCPUs.", "Together these used 81 vCPU-minutes."]}}